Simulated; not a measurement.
{"formula": "YSF", "space_group": "P4/nmm", "property": "point defect", "of": {"defect": "Mg on Y's site"}, "method": {"name": "HSE06 supercell at one k-point, with the atoms held where r²SCAN left them after a search in PBEsol, and corrected for its size", "program": "VASP 6.6.1, with our DFT code for the band gap and the permittivities, our DFT code for the step to the valence-band top, and pydefect 0.10.1 for the correction", "known_error": "Only two deep acceptors' levels were checked, which were 0.06 and 0.13 eV deeper than measured; it binds localised holes less deeply than our study in r²SCAN, by up to 2 eV in the widest gaps. Any check of this hybrid's levels against measurement, here or in the notes, used r²SCAN's step from the supercell's highest filled level to the valence-band top. None was repeated with the hybrid's own step, which is used here. That step is calculated in our DFT code, and is taken to be the same in VASP."}, "notes": ["Charges from +1 to −1 were calculated, in a supercell of 48 atoms whose images lie 10.2 Å apart. There, at one mean-value k-point, away from Γ, VASP relaxed eight defect structures with PBEsol, and then, with r²SCAN, the best at each charge that the defect held. A relaxation stops, often at its first step in the second functional, once it is predicted to gain under 4 meV more in the first or 8 meV in the second, and that gain is counted. One that runs out of steps may have up to 50 meV left. The size correction (after Kumagai and Oba) uses a static permittivity of 14.4 to 16.1 by axis.", "Only the nearest neighbours are listed, so longer bonds may be left out.", "The remaining notes are on the crystal's structure and ground state.", "The gap in r²SCAN is typically 20 to 30% too narrow, by our tests."], "caution": "Some of these results are doubtful; see the notes after them.", "values": {"host_band_gap_eV": 2.28, "stable_charges": [0, -1], "further_charges_may_be_stable": true, "transition_levels": [{"charges": "0/-1", "above_valence_band_eV": null, "below_conduction_band_eV": null}]}, "structure": {"origin_choice": 2, "cell": {"a": 3.777, "c": 6.822}, "sites": [["Y", "2c", 0.25, 0.25, 0.227], ["S", "2c", 0.25, 0.25, 0.6457], ["F", "2a", 0.75, 0.25, 0]], "relaxed_in": "r²SCAN", "starting_structure": "a calculated one from the Materials Project"}, "ground_state": {"method": "r²SCAN", "program": "our DFT code", "energy_above_hull_meV_per_atom": 0, "magnetic_order": "none"}, "notes_on_the_results": {"notes": ["VASP then ran HSE06 on two of the defect's structures and on the perfect cell, with the atoms held. Those are the states that were stable in r²SCAN or might become so, and the hybrid hasn't tested any other charge. The valence-band top is the perfect cell's highest level, moved by HSE06's own step from its k-point to the true top, and the gap of 2.3 eV is HSE06's by our DFT code. The step from the perfect cell's highest filled level to the valence-band top is 0.21 eV, by two HSE06 runs in our DFT code on r²SCAN's structures: the perfect supercell at its one k-point, and the crystal's own cell on a k-mesh. Having only one k-point shifts that level, usually downwards through the exact exchange, and counting the step from it cancels that error.", "As the Fermi level rises through the gap, the defect's charge goes from 0 to −1. (0/−1) isn't settled: at a charge of 0, the study in r²SCAN, with self-interaction taken out, traps its hole, and the hybrid binds it less than that study does, and by under 0.6 eV if at all, on a structure from that study. It isn't known whether the defect can turn positive.", "Counting from the valence-band top, the study from r²SCAN's energies, in the same gap, has (0/−1) at 0.53 eV. That study's energy at a charge of 0 isn't plain r²SCAN's, whose self-interaction tends to spread a carrier. The trapped hole's energy is taken from its orbital, as calculated in the same structure without that carrier.", "At a charge of −1, it has 5 S at 2.44 to 2.64 Å and 4 F at 2.94 Å, where Y had 4 F at 2.44 Å and 5 S at 2.81 to 2.86 Å, and lies 0.5 Å off the site.", "With self-interaction taken out, the study in r²SCAN traps a hole 0.53 eV from the valence-band top, at a charge of 0. Methods can differ by half an eV or more on such a carrier, even on one structure.", "These further numbers aren't settled. A state at a charge of 0 isn't counted, since a carrier is bound less than in r²SCAN with its self-interaction taken out. If it is counted, then by HSE06's own states, at 0 and −1, (0/−1) lies 0.12 eV above the valence-band top.", "No starting structure put a second hole into the first one's distortion, so a state with two may lie lower than any here, which would deepen its level or add one.", "The remaining notes are on the crystal's structure and ground state.", "Only estimates put some other structures of this formula higher, so one may still be lower. They rest partly on a stored DFT result in our DFT code's r²SCAN, and partly on a structure that a learned potential relaxed, and DFT didn't."]}, "run_times": {"this_property": ["Our DFT code, r²SCAN single point (6 atoms, 100 k-points): 4 s on 4 vCPUs (AMD EPYC).", "Our DFT code, HSE06 single point (6 atoms, 108 k-points): 10 s on 16 vCPUs (AMD EPYC).", "Our DFT code, r²SCAN single point with band energies (6 atoms, 216 k-points, bands at 4 k-points): 6 s on 4 vCPUs (AMD EPYC).", "Our DFT code, r²SCAN DFPT Γ-point phonons, permittivity and Born charges with their ground state (6 atoms, 150 k-points, further k-points of its own for the field's response): 30 s on 4 vCPUs (AMD EPYC).", "pydefect, finite-size charge corrections, 15 runs: 2 to 4 s each on 4 vCPUs, summing to 37 s.", "Our DFT code, HSE06 single point of the perfect supercell for the step to the valence-band top (48 atoms, 1 k-point): 30 s on 16 vCPUs (Intel Xeon).", "Our DFT code, HSE06 single point with band edges for the step to the valence-band top (6 atoms, 196 k-points): 25 s on 16 vCPUs (Intel Xeon).", "Its runs, timed or not, include those on the perfect crystal, and the semilocal search for the defect's structures."]}}